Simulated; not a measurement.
{"formula": "NiSO4", "space_group": "Cmcm", "property": "relaxed structure and ground state", "method": {"name": "r²SCAN", "program": "ABINIT 10.8.3", "in_general": "The crystal is relaxed with density functional theory in ABINIT, a plane-wave PAW code, using r²SCAN, a meta-GGA functional, with spin. DFT starts from a learned potential's guess (PET-MAD or PET-OMat) where that lies near the starting structure, and from the starting structure too where the guess goes far. A few collinear magnetic orders are tried wherever a moment survives, and the relaxation keeps the starting symmetry unless such an order lowers it. All this is at 0 K, for perfectly ordered crystals, without zero-point energy, spin–orbit coupling, a Hubbard U or long-range dispersion forces. ABINIT's PAW files are the JTH set, which was made with PBE.", "caveats": ["With this program's PAW files, the formation energies of some oxides, nitrides and fluorides lay 0.04 to 0.07 eV per atom from another program's in tests."]}, "values": {"volume_Å3_per_atom": 10.62, "density_g_per_cm3": 4.03, "formation_energy_eV_per_atom": -1.393, "band_gap_eV": 2.77, "least_direct_gap_eV": 2.99, "magnetic_order": "antiferromagnetic", "net_spin_moment_μB_per_formula_unit": 0.0, "largest_atomic_spin_moment_μB": 1.69}, "structure": {"cell": {"a": 5.162, "b": 7.843, "c": 6.295}, "sites": [["Ni", "4a", 0, 0, 0], ["S", "4c", 0, 0.3515, 0.25], ["O", "8f", 0, 0.2514, 0.0556], ["O", "8g", 0.236, 0.4651, 0.25]], "relaxed_in": "r²SCAN", "starting_structure": "a measured one from the Crystallography Open Database", "before_relaxation": {"space_group": "Cmcm", "cell": {"a": 5.155, "b": 7.842, "c": 6.338}, "sites": [["Ni", "4a", 0, 0, 0], ["S", "4c", 0, 0.36, 0.25], ["O", "8f", 0, 0.25, 0.05], ["O", "8g", 0.25, 0.48, 0.25]]}}, "measured": ["Measured at an unlisted temperature: a = 5.155 Å, b = 7.842 Å and c = 6.338 Å (Dimaras, Acta Crystallographica 10, 313, 1957; COD 2310561). The relaxed volume is 0.5% smaller. In the measured cell, the relaxed fractional coordinates put every atom within 0.14 Å of its measured place. One S atom's 4 nearest O in the measured crystal lie at a mean of 1.56 Å, and in the relaxed one the same atoms lie at a mean of 1.48 Å. Either the calculation or the measurement may be at fault, since published coordinates are often much less sure than the cell."], "notes_on_the_results": {"notes": ["Relaxed NiSO₄: space group Cmcm, 12 atoms in the primitive cell, 10.62 Å³ per atom, 4.03 g/cm³", "Neighbours: Ni has 6 O (2 at 2.00 and 4 at 2.10 Å) [NiO₆ octahedron, angles 81 to 99°]. S has 4 O (2 at 1.45 and 2 at 1.51 Å). O1 has 1 S at 1.45 Å and 1 Ni at 2.00 Å (S–O–Ni 133°). O2 has 1 S at 1.51 Å and 2 Ni at 2.10 Å. The shortest Ni–Ni distance is 3.15 Å.", "DFT ends in this structure both from the starting structure and from a learned potential's guess.", "Formation energy: −1.393 eV per atom, from ferromagnetic fcc Ni (space group Fm-3m), orthorhombic S₈ (space group Fddd) and O₂ molecules.", "Magnetism: antiferromagnetic, with no net moment. Spins are opposed in all of the Ni–Ni pairs at 3.15 Å. The spins form alternating (001) layers, 3.1 Å apart. The moments within atomic spheres, whose radii are about 0.4 of each atom's shortest bond and so grow with it, are Ni ±1.69 μB.", "This is the lowest state found from ten collinear starts. On the structure relaxed from parallel spins, rougher runs with fewer k-points give the states these energies in meV per Ni, by the share of Ni–Ni pairs that are opposed: this order (all at 3.15 Å and none at 4.70 Å), −13.1; none at 3.15 Å and all at 4.70 Å, −12.5; none at 3.15 Å and half at 4.70 Å, −11.2; all at 3.15 Å and half at 4.70 Å, −9.7; parallel, 0. With each relaxed and with the full k-points, this state lies 13.2 meV per Ni below parallel spins. The list leaves out further states, from −9.5 up.", "Band gap (r²SCAN): 2.77 eV, indirect, from the zone-boundary point k = (0, 1, 0) to the zone-boundary point k = (0.5, 0.5, 0.5). The least direct gap is 2.99 eV, at the zone-boundary point k = (0.5, 0.5, 0). Here k is in the reciprocal axes of the conventional cell."]}, "run_times": {"this_calculation": ["ABINIT, r²SCAN single point, 17 runs: from 63 s (12 atoms, 45 k-points, light settings) to 10 min (24 atoms, 24 k-points, spin-polarised, light settings) on 16 vCPUs (AMD EPYC), summing to 88 min.", "The learned potential PET-OMat, finite-difference Hessian to precondition DFT's relaxation, 3 runs (12 atoms): 9 to 11 s each on 4 vCPUs (AMD EPYC), summing to 30 s.", "ABINIT, r²SCAN relaxation, 3 runs (12 atoms, spin-polarised): from 6.2 min (48 k-points, 2 steps) to 12 min (36 k-points, 4 steps) on 16 vCPUs (AMD EPYC), summing to 26 min.", "ABINIT, r²SCAN single point with band energies (12 atoms, 144 k-points, bands at 178 k-points, spin-polarised): 9.1 min on 16 vCPUs (AMD EPYC).", "Together these used 33 vCPU-hours."]}}